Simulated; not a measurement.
{"formula": "Ni3OF5", "space_group": "Pmn2_1", "property": "electric field gradients and quadrupole couplings", "method": {"name": "r²SCAN+U (U = 2.4 eV on Ni)", "program": "our DFT code", "known_error": "In our tests on 74 crystals, none a known magnet or with a U, 83 quadrupole couplings lay typically 10% from the measured ones, but small ones can be far off, and in four salts with nearly degenerate d orbitals Fe's Mössbauer splittings were mostly 1.6 to 3 times too large."}, "notes": ["The gradients are for atoms at rest. Vzz is the tensor's principal value of largest size. A coupling is the size of eQVzz/h, for the isotope's tabulated quadrupole moment Q (Stone, IAEA, INDC(NDS)-0833, 2021). A site's number counts its element's sites in the structure's order.", "The gradients are those of the magnetic state, whose order, uneven filling of the orbitals or slight distortion can give a site a gradient or an asymmetry that the structure's symmetry forbids. Where it makes a site's atoms differ, the largest is given. An NQR line leaves out the hyperfine field of that order, which would split it.", "The remaining notes are on the crystal's structure and ground state.", "In our tests on five chlorides and bromides, the gap in r²SCAN with a U was up to 1.5 eV too narrow. We have tested no fluoride, whose gap may be several eV too narrow.", "r²SCAN+U can choose the wrong magnetic order, or give one to a crystal that really has none."], "caution": "Some of these results are doubtful; see the notes after them.", "values": {"sites": {"Ni1": {"Vzz_1e21_V_per_m2": -3.83, "asymmetry": 0.84, "isotope": "61Ni", "quadrupole_coupling_size_MHz": 15.0, "highest_NQR_line_MHz": 8.34}, "Ni2": {"Vzz_1e21_V_per_m2": -3.02, "asymmetry": 0.8, "isotope": "61Ni", "quadrupole_coupling_size_MHz": 11.8, "highest_NQR_line_MHz": 6.51}, "O": {"Vzz_1e21_V_per_m2": 16.5, "asymmetry": 0.14, "Vzz_axis": "at 89° to its shortest bond (to Ni)", "isotope": "17O", "quadrupole_coupling_size_MHz": 10.2, "highest_NQR_line_MHz": 3.05}, "F1": {"Vzz_1e21_V_per_m2": -8.6, "asymmetry": 0.62}, "F2": {"Vzz_1e21_V_per_m2": -9.61, "asymmetry": 0.33}, "F3": {"Vzz_1e21_V_per_m2": -9.49, "asymmetry": 0.34}}}, "structure": {"cell": {"a": 9.191, "b": 4.644, "c": 4.648}, "sites": [["Ni", "2a", 0, 0.2329, 0], ["Ni", "4b", 0.162, 0.7521, 0.4792], ["O", "2a", 0, 0.9396, 0.2923], ["F", "2a", 0, 0.5389, 0.6892], ["F", "4b", 0.1674, 0.0483, 0.7908], ["F", "4b", 0.1692, 0.4421, 0.1808]], "relaxed_in": "r²SCAN+U (U = 2.4 eV on Ni)", "starting_structure": "a calculated one from the Alexandria database"}, "ground_state": {"method": "r²SCAN+U", "program": "our DFT code", "energy_above_hull_meV_per_atom": 67, "magnetic_order": "antiferromagnetic"}, "notes_on_the_results": {"notes": ["Among the atoms of O, Vzz lies along 2 different directions.", "By Löwdin's projections, O's p orbital along the axis of Vzz holds 1.24 electrons, and the two across it 1.80 each on average. These counts move charge from anions to cations, so they compare only between sites with like neighbours, and to about 0.03 electron. In our tests such counts followed large changes of a gradient, but not always those of about 10%.", "The gradient at Ni1 and Ni2 is less sure than the known error says. In our repeats of gradients over 0.3 × 10²¹ V/m² that passed our other checks, our DFT code's and VASP's sizes differed by over a quarter at 17 of 48 sites of Ni and 12 of 44 of Ir, against 4% of all others.", "Where the asymmetry is near 1, Vzz's sign and axis say little.", "The remaining notes are on the crystal's structure and ground state.", "A non-collinear magnetic order, of which none was calculated, is likely to be lower."]}, "run_times": {"this_property": ["Our DFT code, r²SCAN+U single point with electric field gradients (36 atoms, 90 k-points, spin-polarised): 97 s on 16 vCPUs (Intel Xeon).", "Our DFT code, r²SCAN+U single point (36 atoms, 90 k-points, spin-polarised): 85 s on 16 vCPUs (AMD EPYC).", "Together these used 49 vCPU-minutes."]}}